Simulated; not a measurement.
{"material": "PbZr₀.₂₅Hf₀.₇₅O₃/SrSnO₃ on PbZr₀.₂₅Hf₀.₇₅O₃(001)", "family": "junctions of perovskite oxides", "design": {"substrate": "PbZr0.25Hf0.75O3", "face": "001", "first": "PbZr0.25Hf0.75O3", "second": "SrSnO3"}, "junction": "PbZr₀.₂₅Hf₀.₇₅O₃/SrSnO₃ on PbZr₀.₂₅Hf₀.₇₅O₃(001)", "structure": "perovskite", "substrate": "PbZr₀.₂₅Hf₀.₇₅O₃", "face": "(001)", "method": {"program": "dft", "version": "0.2.0 for most permittivities and relaxations of superlattices", "settings": "PAW at 520 eV. Each layer is relaxed in r²SCAN as a strained bulk crystal. Its band edges are those of a dielectric-dependent hybrid, which is PBE0 with its share of exact exchange set once to the inverse of the layer's electronic permittivity in r²SCAN. r²SCAN adds the shifts from a finer k-mesh and from spin–orbit coupling. The potentials at the atoms of an r²SCAN superlattice line up the two layers, whose middles are held while the interfaces relax, and the barriers are the mean of its two interfaces'."}, "check_against_measurements": {"summary": "The barrier for holes was compared with five measured junctions (Schafranek et al., 2011; Treske et al., 2015; Baniecki et al., 2017; Kim et al., 2019; Hoffmann et al., 2026), which are too few for a verdict. Two of the five are photoemission values that their authors think 0.3 and 0.4 eV too small, and two more junctions were left out since laboratories disagree. Its mean error was 0.58 eV in a value, more than the measured values' mean size of 0.34 eV, and 0.43 eV in a change between two junctions, which beats predicting no change (0.73 eV) only through one of the five. Two barriers calculated as 1.1 eV were measured as 0.16 and 0.30 eV, and one calculated as −0.54 eV as 0.15 eV. HSE06, which hadn't been chosen beforehand, did better on the same five, with 0.37 eV in a value and 0.16 eV in a change. The barrier for electrons did worse than predicting no change, with a mean error of 1.2 eV on six junctions, whose values were derived from valence offsets and gaps, or from tunnelling fits that their authors call underestimates (Kim et al., 2017 and 2019; Cho et al., 2021). Alloys and the gaps are unchecked.", "properties": {"barrier for holes": {"bar": "missed, with too few cases, an error in a change of 0.43 eV, against a bar of 0.35 and 0.73 for predicting no change, and an error in a value of 0.58 eV, against a bar of 0.17", "least_change_taken_as_resolved": "0.75 eV"}}, "failed": {"barrier for electrons": "an error in a change of 0.83 eV, against a bar of 0.13 and 0.27 for predicting no change"}}, "warnings": "An alloy is one small ordered cell, the interfaces are undoped, and the atoms don't vibrate. Whether a layer could be grown, or would relax its strain, separate or take another structure, is untested. Each bulk layer keeps a centre of inversion, so a ferroelectric is calculated unpolarised. The superlattice's free planes can polarise. In five junctions with a titanate, barring their moves in the plane changed the r²SCAN line-up by up to 0.05 eV. Relaxed in the DFT code's r²SCAN, eleven alloys' lattice constants lay from 0.1% below to 0.8% above the interpolated ones, so an alloy's strains can be out by that much. Two B cations in equal amounts are in rock-salt order, whose gap may be far from a random alloy's. The layers share an AO plane at one interface and a BO₂ plane at the other, and the barriers are the mean of the two. Those planes leave no charge even where the cations' valences differ, so any electron gas is left out.", "definitions": "The barrier for electrons is the second layer's conduction edge less the first's, and that for holes is the first's valence edge less the second's. Of the four methods, the last is the result, and the only one that the check against measurements speaks of. The substrate only sets the lattice in the plane. Strain is positive under tension, against a lattice that in an alloy is interpolated linearly between calculated ones.", "barriers_from_the_first_layer_into_the_second_eV": {"r²SCAN": {"electrons": -1.395, "holes": 0.654}, "HSE06": {"electrons": -1.45, "holes": 1.026}, "dielectric-dependent hybrid": {"electrons": -1.267, "holes": 1.394}, "that hybrid with spin–orbit coupling": {"electrons": -0.898, "holes": 1.387}}, "calculated_alignment": "staggered (type II)", "layers": [{"material": "PbZr₀.₂₅Hf₀.₇₅O₃", "is_an_ordered_model_of_an_alloy": true, "strains_along_the_cell_vectors_in_the_plane_percent": [0.0, 0.0], "principal_strains_in_the_plane_percent": [0.0, 0.0], "strain_along_the_growth_percent": -0.07, "mean_bonds_A": {"Zr–O": 2.104, "Hf–O": 2.09}, "mean_B_O_B_angles_degrees": {"in the plane": 158.8, "across the plane": 158.7}, "electronic_permittivity_r2scan": 5.81, "share_of_exact_exchange": 0.172, "orbitals_of_the_edges_r2scan": {"valence": {"O 2p": 0.765, "Pb 6s": 0.226}, "conduction": {"O 2s": 0.148, "O 2p": 0.065, "Zr 4d": 0.028, "Hf 5s": 0.007, "Hf 6s": 0.006, "Hf 5d": 0.062, "Pb 6p": 0.677}}, "gap_eV": {"r²SCAN": 3.141, "HSE06": 3.716, "dielectric-dependent hybrid": 3.856, "that hybrid with spin–orbit coupling": 3.499}, "structure_before_relaxing_A": {"symbols": ["O", "O", "O", "O", "O", "O", "O", "O", "O", "O", "O", "O", "Zr", "Hf", "Hf", "Hf", "Pb", "Pb", "Pb", "Pb"], "cell": [[5.822, 0.0, 0.0], [0.0, 5.822, 0.0], [0.0, 0.0, 8.233]], "positions": [[1.30995, 1.60105, -0.205839], [4.22095, 1.30995, 0.205839], [1.60105, 4.51205, -0.205839], [4.51205, 4.22095, 0.205839], [0.291081, 0.0, 2.05825], [2.619919, 2.911, 2.05825], [1.30995, 1.60105, 4.322339], [4.22095, 1.30995, 3.910661], [1.60105, 4.51205, 4.322339], [4.51205, 4.22095, 3.910661], [-0.291081, 0.0, 6.17475], [3.202081, 2.911, 6.17475], [0.0, 0.0, 0.0], [2.911, 2.911, 0.0], [0.0, 0.0, 4.1165], [2.911, 2.911, 4.1165], [2.911, 0.0, 2.05825], [0.0, 2.911, 2.05825], [2.911, 0.0, 6.17475], [0.0, 2.911, 6.17475]]}, "structure_after_relaxing_A": {"symbols": ["O", "O", "O", "O", "O", "O", "O", "O", "O", "O", "O", "O", "Zr", "Hf", "Hf", "Hf", "Pb", "Pb", "Pb", "Pb"], "cell": [[5.822, 0.0, 0.0], [-0.0, 5.822, 0.0], [-0.00144, -0.004719, 8.226896]], "positions": [[1.266545, 1.648839, 7.935858], [4.165332, 1.267692, 0.288753], [1.655228, 4.549589, 7.938144], [4.554014, 4.168443, 0.291039], [0.386754, 0.03505, 2.064851], [2.529366, 2.948839, 2.05717], [1.291681, 1.614838, 4.40377], [4.203784, 1.293047, 3.822473], [1.616775, 4.524234, 4.404423], [4.528879, 4.202443, 3.823126], [5.433806, -0.039769, 6.162045], [3.291194, 2.868442, 6.169726], [-0.0, -0.0, -0.0], [2.911, 2.911, -0.0], [-0.00072, -0.002359, 4.113448], [2.91028, 2.908641, 4.113448], [2.947306, -0.066385, 2.061333], [-0.039514, 2.848901, 2.06409], [2.873253, 0.061666, 6.165563], [0.038074, 2.968381, 6.162806]]}}, {"material": "SrSnO₃", "is_an_ordered_model_of_an_alloy": false, "strains_along_the_cell_vectors_in_the_plane_percent": [1.73, 1.73], "principal_strains_in_the_plane_percent": [1.73, 1.73], "strain_along_the_growth_percent": -1.3, "mean_bonds_A": {"Sn–O": 2.075}, "mean_B_O_B_angles_degrees": {"in the plane": 159.7, "across the plane": 155.7}, "electronic_permittivity_r2scan": 4.05, "share_of_exact_exchange": 0.247, "orbitals_of_the_edges_r2scan": {"valence": {"O 2p": 0.992, "Sr 4p": 0.005}, "conduction": {"O 2s": 0.225, "O 2p": 0.227, "Sn 5s": 0.449, "Sr 4s": 0.007, "Sr 5s": 0.091}}, "gap_eV": {"r²SCAN": 2.4, "HSE06": 3.292, "dielectric-dependent hybrid": 3.983, "that hybrid with spin–orbit coupling": 3.988}, "structure_before_relaxing_A": {"symbols": ["O", "O", "O", "O", "O", "O", "O", "O", "O", "O", "O", "O", "Sn", "Sn", "Sn", "Sn", "Sr", "Sr", "Sr", "Sr"], "cell": [[5.822, 0.0, 0.0], [0.0, 5.822, 0.0], [0.0, 0.0, 8.011136]], "positions": [[1.30995, 1.60105, -0.200267], [4.22095, 1.30995, 0.200267], [1.60105, 4.51205, -0.200267], [4.51205, 4.22095, 0.200267], [0.291116, 0.0, 2.002784], [2.619884, 2.911, 2.002784], [1.30995, 1.60105, 4.205835], [4.22095, 1.30995, 3.805301], [1.60105, 4.51205, 4.205835], [4.51205, 4.22095, 3.805301], [-0.291116, 0.0, 6.008352], [3.202116, 2.911, 6.008352], [0.0, 0.0, 0.0], [2.911, 2.911, 0.0], [0.0, 0.0, 4.005568], [2.911, 2.911, 4.005568], [2.911, 0.0, 2.002784], [0.0, 2.911, 2.002784], [2.911, 0.0, 6.008352], [0.0, 2.911, 6.008352]]}, "structure_after_relaxing_A": {"symbols": ["O", "O", "O", "O", "O", "O", "O", "O", "O", "O", "O", "O", "Sn", "Sn", "Sn", "Sn", "Sr", "Sr", "Sr", "Sr"], "cell": [[5.822, 0.0, 0.0], [0.0, 5.822, 0.0], [0.0, 0.0, 7.98909]], "positions": [[1.299642, 1.608958, 7.692541], [4.210642, 1.302042, 0.296549], [1.611358, 4.519958, 7.692541], [4.522358, 4.213042, 0.296549], [0.420612, 0.089626, 1.997272], [2.490388, 3.000626, 1.997272], [1.299642, 1.608958, 4.291094], [4.210642, 1.302042, 3.697996], [1.611358, 4.519958, 4.291094], [4.522358, 4.213042, 3.697996], [5.401388, -0.089626, 5.991817], [3.331612, 2.821374, 5.991817], [0.0, 0.0, 0.0], [2.911, 2.911, 0.0], [0.0, 0.0, 3.994545], [2.911, 2.911, 3.994545], [2.942824, -0.149103, 1.997272], [-0.031824, 2.761897, 1.997272], [2.879176, 0.149103, 5.991817], [0.031824, 3.060103, 5.991817]]}}], "superlattice": {"thicknesses_A": {"PbZr₀.₂₅Hf₀.₇₅O₃": 22.6, "SrSnO₃": 26.0}, "atoms_held": [1, 3, 6, 8, 11, 14, 17, 20, 23, 26, 29, 31, 34, 36, 39, 42, 45, 48, 51, 53, 56, 59, 63, 66, 70, 73, 76, 79, 82, 85, 89, 92, 95, 98, 102, 105, 108, 111, 115, 118], "structure_before_relaxing_A": {"symbols": ["O", "O", "O", "O", "O", "O", "O", "O", "O", "O", "O", "O", "O", "O", "O", "O", "O", "O", "O", "O", "O", "O", "O", "O", "O", "O", "O", "O", "O", "O", "O", "O", "O", "Zr", "Zr", "Zr", "Hf", "Hf", "Hf", "Hf", "Hf", "Hf", "Hf", "Hf", "Pb", "Pb", "Pb", "Pb", "Pb", "Pb", "Pb", "Pb", "Pb", "Pb", "Pb", "O", "O", "O", "O", "O", "O", "O", "O", "O", "O", "O", "O", "O", "O", "O", "O", "O", "O", "O", "O", "O", "O", "O", "O", "O", "O", "O", "O", "O", "O", "O", "O", "O", "O", "O", "O", "O", "O", "O", "Sn", "Sn", "Sn", "Sn", "Sn", "Sn", "Sn", "Sn", "Sn", "Sn", "Sn", "Sn", "Sn", "Sr", "Sr", "Sr", "Sr", "Sr", "Sr", "Sr", "Sr", "Sr", "Sr", "Sr", "Sr", "Sr"], "cell": [[5.822, 0.0, 0.0], [-0.0, 5.822, 0.0], [-0.00396, -0.012977, 48.588506]], "positions": [[1.264025, 1.640581, 48.297468], [1.266545, 1.648839, 7.935858], [1.265105, 1.64412, 16.162754], [4.163892, 1.262973, 8.515649], [4.162452, 1.258254, 16.742545], [1.652708, 4.541331, 48.299754], [1.655228, 4.549589, 7.938144], [1.653788, 4.54487, 16.16504], [4.552574, 4.163724, 8.517935], [4.551134, 4.159005, 16.744831], [0.386754, 0.03505, 2.064851], [0.385314, 0.030331, 10.291747], [0.383874, 0.025612, 18.518643], [2.529366, 2.948839, 2.05717], [2.527926, 2.94412, 10.284066], [2.526486, 2.939401, 18.510962], [1.291681, 1.614838, 4.40377], [1.290241, 1.610119, 12.630666], [1.288801, 1.6054, 20.857562], [4.203784, 1.293047, 3.822473], [4.202344, 1.288328, 12.049369], [4.200904, 1.283609, 20.276265], [1.616775, 4.524234, 4.404423], [1.615335, 4.519515, 12.631319], [1.613895, 4.514796, 20.858215], [4.528879, 4.202443, 3.823126], [4.527439, 4.197724, 12.050022], [4.525999, 4.193005, 20.276918], [5.433806, 5.782231, 6.162045], [5.432366, 5.777512, 14.388941], [3.291194, 2.868442, 6.169726], [3.289754, 2.863723, 14.396622], [3.288314, 2.859004, 22.623518], [0.0, -0.0, -0.0], [5.82056, 5.817281, 8.226896], [5.81912, 5.812562, 16.453792], [2.90956, 2.906281, 8.226896], [2.90812, 2.901562, 16.453792], [5.82128, 5.819641, 4.113448], [5.81984, 5.814922, 12.340344], [5.8184, 5.810203, 20.56724], [2.91028, 2.908641, 4.113448], [2.90884, 2.903922, 12.340344], [2.9074, 2.899203, 20.56724], [2.947306, 5.755615, 2.061333], [2.945866, 5.750896, 10.288229], [2.944426, 5.746177, 18.515125], [5.782486, 2.848901, 2.06409], [5.781046, 2.844182, 10.290986], [5.779606, 2.839463, 18.517882], [2.873253, 0.061666, 6.165563], [2.871813, 0.056947, 14.392459], [0.038074, 2.968381, 6.162806], [0.036634, 2.963662, 14.389702], [0.035194, 2.958943, 22.616598], [1.295682, 1.595981, 24.324688], [1.295682, 1.595981, 32.313778], [1.295682, 1.595981, 40.302868], [4.206682, 1.289065, 24.917786], [4.206682, 1.289065, 32.906876], [4.206682, 1.289065, 40.895966], [4.210642, 1.302042, 0.296549], [1.607398, 4.506981, 24.324688], [1.607398, 4.506981, 32.313778], [1.607398, 4.506981, 40.302868], [4.518398, 4.200065, 24.917786], [4.518398, 4.200065, 32.906876], [4.518398, 4.200065, 40.895966], [4.522358, 4.213042, 0.296549], [0.416652, 0.076649, 26.618509], [0.416652, 0.076649, 34.607599], [0.416652, 0.076649, 42.596689], [2.486428, 2.987649, 26.618509], [2.486428, 2.987649, 34.607599], [2.486428, 2.987649, 42.596689], [1.295682, 1.595981, 28.912331], [1.295682, 1.595981, 36.901421], [1.295682, 1.595981, 44.890511], [4.206682, 1.289065, 28.319233], [4.206682, 1.289065, 36.308323], [4.206682, 1.289065, 44.297413], [1.607398, 4.506981, 28.912331], [1.607398, 4.506981, 36.901421], [1.607398, 4.506981, 44.890511], [4.518398, 4.200065, 28.319233], [4.518398, 4.200065, 36.308323], [4.518398, 4.200065, 44.297413], [5.397428, 5.719397, 22.623964], [5.397428, 5.719397, 30.613054], [5.397428, 5.719397, 38.602144], [5.397428, 5.719397, 46.591234], [3.327652, 2.808397, 30.613054], [3.327652, 2.808397, 38.602144], [3.327652, 2.808397, 46.591234], [5.81804, 5.809023, 24.621237], [5.81804, 5.809023, 32.610327], [5.81804, 5.809023, 40.599417], [2.90704, 2.898023, 24.621237], [2.90704, 2.898023, 32.610327], [2.90704, 2.898023, 40.599417], [2.911, 2.911, 0.0], [5.81804, 5.809023, 28.615782], [5.81804, 5.809023, 36.604872], [5.81804, 5.809023, 44.593962], [2.90704, 2.898023, 28.615782], [2.90704, 2.898023, 36.604872], [2.90704, 2.898023, 44.593962], [2.938864, 5.65992, 26.618509], [2.938864, 5.65992, 34.607599], [2.938864, 5.65992, 42.596689], [5.786216, 2.74892, 26.618509], [5.786216, 2.74892, 34.607599], [5.786216, 2.74892, 42.596689], [2.875216, 0.136126, 22.623964], [2.875216, 0.136126, 30.613054], [2.875216, 0.136126, 38.602144], [2.875216, 0.136126, 46.591234], [0.027864, 3.047126, 30.613054], [0.027864, 3.047126, 38.602144], [0.027864, 3.047126, 46.591234]]}, "structure_after_relaxing_A": {"symbols": ["O", "O", "O", "O", "O", "O", "O", "O", "O", "O", "O", "O", "O", "O", "O", "O", "O", "O", "O", "O", "O", "O", "O", "O", "O", "O", "O", "O", "O", "O", "O", "O", "O", "Zr", "Zr", "Zr", "Hf", "Hf", "Hf", "Hf", "Hf", "Hf", "Hf", "Hf", "Pb", "Pb", "Pb", "Pb", "Pb", "Pb", "Pb", "Pb", "Pb", "Pb", "Pb", "O", "O", "O", "O", "O", "O", "O", "O", "O", "O", "O", "O", "O", "O", "O", "O", "O", "O", "O", "O", "O", "O", "O", "O", "O", "O", "O", "O", "O", "O", "O", "O", "O", "O", "O", "O", "O", "O", "O", "Sn", "Sn", "Sn", "Sn", "Sn", "Sn", "Sn", "Sn", "Sn", "Sn", "Sn", "Sn", "Sn", "Sr", "Sr", "Sr", "Sr", "Sr", "Sr", "Sr", "Sr", "Sr", "Sr", "Sr", "Sr", "Sr"], "cell": [[5.822, 0.0, 0.0], [0.0, 5.822, 0.0], [-0.00396, -0.012977, 48.588506]], "positions": [[1.349226, 1.566099, 48.288782], [1.266545, 1.648839, 7.935858], [1.314536, 1.587331, 16.151894], [4.163892, 1.262973, 8.515649], [4.165098, 1.249338, 16.704367], [1.57834, 4.45745, 48.285529], [1.655228, 4.549589, 7.938144], [1.602064, 4.486935, 16.156782], [4.552574, 4.163724, 8.517935], [4.55019, 4.150792, 16.711222], [0.2856, -0.147651, 2.075138], [0.385314, 0.030331, 10.291747], [0.300507, -0.148832, 18.53285], [2.612877, 2.770612, 2.051075], [2.527926, 2.94412, 10.284066], [2.608646, 2.771183, 18.519158], [1.349936, 1.549613, 4.403622], [1.290241, 1.610119, 12.630666], [1.369215, 1.519451, 20.876381], [4.198784, 1.276548, 3.874337], [4.202344, 1.288328, 12.049369], [4.188472, 1.25782, 20.363847], [1.556303, 4.457778, 4.412981], [1.615335, 4.519515, 12.631319], [1.568812, 4.4605, 20.8876], [4.528098, 4.187413, 3.876839], [4.527439, 4.197724, 12.050022], [4.512775, 4.194908, 20.329605], [5.427404, 5.716416, 6.168714], [5.432366, 5.777512, 14.388941], [3.2898, 2.816127, 6.169839], [3.289754, 2.863723, 14.396622], [3.270632, 2.833804, 22.626366], [0.033011, 0.04559, 0.005151], [5.82056, 5.817281, 8.226896], [5.82172, 5.848259, 16.44429], [2.90956, 2.906281, 8.226896], [2.908518, 2.931495, 16.443767], [5.825171, 5.865238, 4.133003], [5.81984, 5.814922, 12.340344], [5.829458, 5.852103, 20.595067], [2.905302, 2.954048, 4.126335], [2.90884, 2.903922, 12.340344], [2.899316, 2.940006, 20.582953], [2.982858, 6.062522, 2.052882], [2.945866, 5.750896, 10.288229], [2.967064, 6.034644, 18.542765], [5.747897, 3.155591, 2.052431], [5.781046, 2.844182, 10.290986], [5.754349, 3.140161, 18.532783], [2.880743, 0.156665, 6.163781], [2.871813, 0.056947, 14.392459], [0.031447, 3.070166, 6.158659], [0.036634, 2.963662, 14.389702], [0.077342, 3.041085, 22.645981], [1.308048, 1.58025, 24.340787], [1.295682, 1.595981, 32.313778], [1.296842, 1.59535, 40.297613], [4.198861, 1.281515, 24.933025], [4.206682, 1.289065, 32.906876], [4.208293, 1.288881, 40.892072], [4.181418, 1.28906, 0.227134], [1.597738, 4.499985, 24.327127], [1.607398, 4.506981, 32.313778], [1.607522, 4.506047, 40.297838], [4.500392, 4.212736, 24.954631], [4.518398, 4.200065, 32.906876], [4.519211, 4.200214, 40.892001], [4.52337, 4.17882, 0.23767], [0.416858, 0.077896, 26.62168], [0.416652, 0.076649, 34.607599], [0.422531, 0.077628, 42.585916], [2.481435, 2.985482, 26.622251], [2.486428, 2.987649, 34.607599], [2.485466, 2.988666, 42.58993], [1.294816, 1.595044, 28.914372], [1.295682, 1.595981, 36.901421], [1.300414, 1.593954, 44.880578], [4.20609, 1.28816, 28.324278], [4.206682, 1.289065, 36.308323], [4.20603, 1.284901, 44.286491], [1.607559, 4.506839, 28.914085], [1.607398, 4.506981, 36.901421], [1.611767, 4.506663, 44.880338], [4.518703, 4.197839, 28.324688], [4.518398, 4.200065, 36.308323], [4.523858, 4.194263, 44.286734], [5.42187, 5.731942, 22.628791], [5.396836, 5.718756, 30.614484], [5.397428, 5.719397, 38.602144], [5.434637, 5.732559, 46.56735], [3.32713, 2.80757, 30.614442], [3.327652, 2.808397, 38.602144], [3.332334, 2.813845, 46.579344], [5.803802, 5.804089, 24.62682], [5.81804, 5.809023, 32.610327], [5.819166, 5.808693, 40.593849], [2.92083, 2.894856, 24.628216], [2.90704, 2.898023, 32.610327], [2.907559, 2.897475, 40.596473], [2.900464, 2.940644, 0.005617], [5.817026, 5.807565, 28.618352], [5.81804, 5.809023, 36.604872], [5.820683, 5.807479, 44.574967], [2.9064, 2.896669, 28.618355], [2.90704, 2.898023, 36.604872], [2.910799, 2.896262, 44.586307], [2.933399, 5.659828, 26.633812], [2.938864, 5.65992, 34.607599], [2.940802, 5.657154, 42.588576], [5.787353, 2.746415, 26.625757], [5.786216, 2.74892, 34.607599], [5.788245, 2.747463, 42.587016], [2.883275, 0.129716, 22.625853], [2.874789, 0.135969, 30.615516], [2.875216, 0.136126, 38.602144], [2.897489, 0.133622, 46.568403], [0.027133, 3.046402, 30.614828], [0.027864, 3.047126, 38.602144], [0.030816, 3.052463, 46.566254]]}}, "run_times": ["r²SCAN relaxation of a strained layer in the DFT code, 4 runs (20 atoms): 22 to 144 s each on 16 vCPUs (AMD EPYC, Intel Xeon).", "r²SCAN bands and permittivity of a strained layer in the DFT code, 2 runs (20 atoms): 96 to 363 s each on 16 vCPUs (AMD EPYC, Intel Xeon).", "r²SCAN, HSE06, dielectric-dependent hybrid and spin–orbit levels of a strained layer in the DFT code, 2 runs (20 atoms): 138 to 220 s each on 16 vCPUs (AMD EPYC, Intel Xeon).", "r²SCAN relaxation of the superlattice (120 atoms): 283 s on 16 vCPUs (AMD EPYC)."]}